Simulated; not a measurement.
{"formula": "C12H12Cl6Cu2Zr", "space_group": "P2_1/m", "property": "effective masses", "method": {"name": "r²SCAN+rVV10 without spin–orbit coupling or phonons, as the bare bands' conductivity masses, averaged over each edge's carriers at 300 K", "program": "The DFT code and BoltzTraP2 26.3.1"}, "notes": ["A carrier's mass is the harmonic mean over directions.", "The distance to the next band is the least at one k-point, among the states within 0.1 eV of the edge.", "Values are capped at 50 mₑ. A heavier mass is only rough, and the interpolation's noise can make it far too light.", "Coordinates of k are in the reciprocal axes of the conventional cell.", "The remaining notes are on the crystal's structure and ground state.", "r²SCAN binds monovalent Cu in halides too weakly against divalent Cu and the metal, by 0.3 to 0.5 eV for each Cu atom in our tests against measurement. So it makes the real CuCl, CuBr and CuI unstable, and halides with less Cu too stable.", "r²SCAN+rVV10 puts Cu's and Ag's filled d levels too high, so such a compound's gap is typically 0.6 to 1.1 eV too narrow, and can close."], "caution": "Some of these results are doubtful; see the notes after them.", "values": {"electron_mass_mₑ": 4.9, "electron_masses_by_direction_mₑ": {"along a": 1.7, "normal to the ab plane": "over 50", "along b": "over 50"}, "electron_density_of_states_mass_mₑ": 11, "effective_density_of_conduction_states_at_300_K_per_cm3": 8.8e+20, "conduction_bottom_at": "zone-boundary point k = (0.5, 0, −0.5)", "distance_to_the_next_conduction_band_eV": 0.0, "hole_mass_mₑ": 6.8, "hole_masses_by_direction_mₑ": {"at 2° from c": 4.5, "along b": 4.8, "at 2° from the normal to the bc plane": "over 50"}, "hole_density_of_states_mass_mₑ": 8.3, "effective_density_of_valence_states_at_300_K_per_cm3": 6e+20, "valence_top_at": "near k = (0.27, 0, 0.02)", "distance_to_the_next_valence_band_eV": 0.0}, "structure": {"cell": {"a": 5.901, "b": 10.97, "c": 13.296, "beta": 93.12}, "sites": [["Zr", "2e", 0.0812, 0.25, 0.2518], ["Cu", "2e", 0.398, 0.25, 0.0713], ["Cu", "2e", 0.7384, 0.25, 0.4235], ["C", "4f", 0.0362, 0.1861, 0.8521], ["C", "4f", 0.1425, 0.6856, 0.4283], ["C", "4f", 0.2255, 0.1222, 0.8879], ["C", "4f", 0.3228, 0.6223, 0.3871], ["C", "4f", 0.4229, 0.1854, 0.9221], ["C", "4f", 0.4969, 0.6862, 0.3455], ["H", "4f", -0.0061, 0.6364, 0.4507], ["H", "4f", 0.1124, 0.6373, 0.1774], ["H", "4f", 0.226, 0.0234, 0.8869], ["H", "4f", 0.3228, 0.5235, 0.3869], ["H", "4f", 0.366, 0.1374, 0.6876], ["H", "4f", 0.4196, 0.6355, 0.0642], ["Cl", "2e", 0.3392, 0.25, 0.4059], ["Cl", "2e", 0.8299, 0.25, 0.0994], ["Cl", "4f", 0.1475, 0.5869, 0.6728], ["Cl", "4f", 0.3165, 0.0895, 0.1739]], "relaxed_in": "r²SCAN+rVV10", "starting_structure": "a measured one from the Crystallography Open Database"}, "ground_state": {"method": "r²SCAN+rVV10", "program": "dft", "energy_above_hull_meV_per_atom": 93, "magnetic_order": "none"}, "notes_on_the_results": {"notes": ["Electrons, whose edge lies at the zone-boundary point k = (0.5, 0, −0.5): 1.69 mₑ along a, 77 normal to the ab plane and 160 along b, with a harmonic mean of 4.90. Their density-of-states mass, with all bands and valleys, is 10.7 mₑ. At the edge's own wavevector, the next band lies 0.01 eV higher. Among the states within 0.1 eV of the edge, that vertical distance falls to zero.", "Holes, whose edge lies at a point near k = (0.27, 0, 0.02): 4.52 mₑ at 2° from c, 4.83 along b and 68 at 2° from the normal to the bc plane, with a harmonic mean of 6.78. Their density-of-states mass, with all bands and valleys, is 8.27 mₑ. At the edge's own wavevector, the next band lies 0.05 eV lower. Among the states within 0.1 eV of the edge, that vertical distance falls to zero.", "HSE06 puts the valence top at Γ, so the holes' masses may differ from these.", "The remaining notes are on the crystal's structure and ground state.", "Its volume ends 7% smaller than in the measured structure from which it began. The calculation leaves out thermal and zero-point expansion."], "on_the_method": {"known_error": "We have no test on bands as narrow as its electrons' and holes', whose masses depend strongly on the functional, and whose real carriers often hop as small polarons."}}, "run_times": {"this_property": ["r²SCAN+rVV10 single point with band energies, 6 runs (66 atoms, 16 k-points): from 13 s (bands at 1 k-point) to 2.1 min (bands at 320 k-points) on 16 vCPUs (AMD EPYC), summing to 6.2 min.", "BoltzTraP2, band interpolation and Boltzmann transport (66 atoms, 16 bands, 340 irreducible k-points): 8 s on 4 vCPUs (Intel Xeon).", "Together these used 99 vCPU-minutes."]}}